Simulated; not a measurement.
{"formula": "CaIrGa3", "space_group": "I4mm", "property": "Bader charges", "method": {"name": "r²SCAN, with Bader's analysis of the density", "program": "our DFT code", "known_error": "In our tests on over 100 crystals, our DFT code's and VASP's mean charges of an element differed by 0.01 e in the median, and by about 0.3 e at most, in perchlorates, where our DFT code's match a calculation with all the electrons."}, "notes": ["Sites are numbered by element in the order of the structure's list, and are given only where an element's atoms differ by 0.05 e or more.", "A Bader charge is not an oxidation state: in a salt it's usually smaller, and in an alloy it also counts how the atoms share the space.", "Our own script averages the atoms' charges, and gives any maximum of the density on a bond between two like atoms of a non-metal or metalloid to those atoms.", "Electrons between the atoms, as in an electride, count as an atom's unless the density has a maximum there.", "The values leave out spin–orbit coupling."], "values": {"mean_charges_e": {"Ca": 1.43, "Ir": -1.5, "Ga": 0.02}, "charges_of_unlike_sites_e": {"Ga1": -0.35, "Ga2": 0.21}, "mean_basin_volumes_Å3": {"Ca": 14.1, "Ir": 27.1, "Ga": 18.3}}, "structure": {"cell": {"a": 4.247, "c": 10.659}, "sites": [["Ca", "2a", 0, 0, 0], ["Ir", "2a", 0, 0, 0.3738], ["Ga", "2a", 0, 0, 0.6002], ["Ga", "4b", 0, 0.5, 0.2539]], "relaxed_in": "r²SCAN", "starting_structure": "a calculated one from the Alexandria database"}, "ground_state": {"method": "r²SCAN", "program": "our DFT code", "energy_above_hull_meV_per_atom": 88, "magnetic_order": "none"}, "run_times": {"this_property": ["Our DFT code, r²SCAN single point with Bader charges (5 atoms, 864 k-points): 25 s on 4 vCPUs (Intel Xeon)."]}}